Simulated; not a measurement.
{"material": "GaN with Mg on 8.33% of the cation sites and Si on 8.33% of the cation sites, as a (0001) film at -2% biaxial strain", "wanted": "its permittivity, stiffness and piezoelectric constants", "series": ["GaN with 4 Mg on cation sites and 4 X on cation sites, in a cell of 48 formula units, as a film at -2% strain: the element X changes", "GaN with 4 Mg on cation sites and 4 Si on cation sites, in a cell of 48 formula units, as a film: the strain changes", "GaN with 4 X on cation sites and 4 Si on cation sites, in a cell of 48 formula units, as a film at -2% strain: the element X changes", "GaN with n Mg on cation sites and n Si on cation sites, in a cell of 48 formula units, as a film at -2% strain: the number n changes"], "method": "Plane-wave PAW DFT in our DFT code, at 0 K, in a neutral periodic cell of 48 formula units, Ga40Mg4Si4N48, with a smooth cutoff centred at 570 eV (510 in HSE06). Structures were searched with the learned potential PET-MAD, and relaxed on the forces of r²SCAN+rVV10. The cations are in one fixed quasi-random arrangement. The film is a bulk cell with no surfaces, whose plane is held at this strain from the same composition's stress-free wurtzite phase (positive is tensile). Its height is free. Values in r²SCAN, PBEsol and LDA are each relaxed again in that functional, on its own lattice. Gaps are between the last filled and the first empty level on four k-points that include Γ, after a search for lower electronic states, and HSE06's are on the r²SCAN+rVV10 structures. Optical permittivities and Born charges are by perturbation theory, on k-points that our DFT code refines. The ions' harmonic response, the stiffness and the Berry phases are by finite differences on a shifted 2×2×2 k-mesh.", "definitions": "Permittivities are relative and at fixed strain, stiffnesses are at fixed field, and piezoelectric constants are the proper ones. All are those of one domain, with no part from moving walls, hopping defects or a change of phase. Axis 3 is c, from a cation to the anion that it bonds along c, and the tensors are averaged about it. d33f = e33/C33 and e31f = e31 − e33·C13/C33 are a clamped film's, kt² = e33²/(e33² + ε₀·ε33·C33), and the sound speed is the longitudinal one at open circuit. Stiffnesses are the slopes of the stress in the strained state, and C13 is that of σ3. The effective polar frequency is that at which one vibration with all the Born charges' strength would give the ions' part of the permittivity. The shifts are means along axis 3, for a field or a strain along it, and linearity is tested only there. Coordinations are Hoppe's effective ones.", "known_errors": ["Mean errors of r²SCAN+rVV10 against measurements at room temperature, with marks that were set beforehand: undoped wurtzites' stiffness, 5% on 15 values (mark 10%); undoped wurtzites' piezoelectric constants, 17% on 6 values (mark 20%); undoped wurtzites' static permittivity, 8% on 5 values (mark 15%); d33 in wurtzite alloys other than AlScN, 57% on 4 values (mark 30%), which misses; their gain in d33, 37% on 6 changes with doping (mark 50%); wurtzites' optical permittivity, 12% on 11 values (mark 10%) and 37% on 5 changes with doping (mark 50%), which misses.", "For GaN alone, the sizes were off by these amounts: static permittivity +0 to +1% (2 values); stiffness −2 to +5% (5 values); optical permittivity +1% (1 value).", "Most alloys' measured values are films' or resonators', and laboratories differ by up to about half, so that error may not all be the method's. Strained films, GaN's piezoelectric constants and hosts other than AlN, GaN and ZnO weren't checked against measurements.", "Against denser k-meshes, in three alloys, the semilocal permittivities, stiffnesses and e33 moved by 0.2% at most, and the shears' e by under 2%.", "In 8 polar cells VASP, along our DFT code's patterns of shifts, differed on average by 12.6% in the ions' part of ε33, 1.2% in e33 and 0.3% in C33.", "In 12 nitride alloys, the standard deviation between two or three quasi-random arrangements was 0 to 8% in e33, 1 to 12% in d33f and 0 to 5% in ε33."], "phases": {"wurtzite": {"static_permittivity_33": {"r²SCAN+rVV10": 10.36, "r²SCAN": 10.47, "PBEsol": 11.0, "LDA": 10.56}, "static_permittivity_11": {"r²SCAN+rVV10": 9.06, "r²SCAN": 9.1, "PBEsol": 9.61, "LDA": 9.27}, "optical_permittivity_33": {"r²SCAN+rVV10": 5.39, "r²SCAN": 5.38, "PBEsol": 5.86, "LDA": 5.69}, "optical_permittivity_11": {"r²SCAN+rVV10": 5.08, "r²SCAN": 5.07, "PBEsol": 5.52, "LDA": 5.35}, "e33_C_per_m2": {"r²SCAN+rVV10": 0.57, "r²SCAN": 0.5, "PBEsol": 0.54, "LDA": 0.62}, "e31_C_per_m2": {"r²SCAN+rVV10": -0.64, "r²SCAN": -0.61, "PBEsol": -0.64, "LDA": -0.67}, "e15_C_per_m2": {"r²SCAN+rVV10": -0.43, "r²SCAN": -0.4, "PBEsol": -0.42, "LDA": -0.45}, "d33f_pm_per_V": {"r²SCAN+rVV10": 1.34, "r²SCAN": 1.2, "PBEsol": 1.36, "LDA": 1.44}, "e31f_C_per_m2": {"r²SCAN+rVV10": -0.78, "r²SCAN": -0.74, "PBEsol": -0.77, "LDA": -0.83}, "thickness_coupling_kt2_percent": {"r²SCAN+rVV10": 0.8, "r²SCAN": 0.6, "PBEsol": 0.8, "LDA": 0.9}, "C33_GPa": {"r²SCAN+rVV10": 425, "r²SCAN": 419, "PBEsol": 401, "LDA": 429}, "C11_GPa": {"r²SCAN+rVV10": 388, "r²SCAN": 385, "PBEsol": 365, "LDA": 387}, "C12_GPa": {"r²SCAN+rVV10": 163, "r²SCAN": 159, "PBEsol": 154, "LDA": 165}, "C13_GPa": {"r²SCAN+rVV10": 106, "r²SCAN": 102, "PBEsol": 101, "LDA": 110}, "C44_GPa": {"r²SCAN+rVV10": 90, "r²SCAN": 91, "PBEsol": 84, "LDA": 88}, "sound_speed_along_c_km_per_s": {"r²SCAN+rVV10": 8.57, "r²SCAN": 8.53, "PBEsol": 8.35, "LDA": 8.53}, "gap_eV": {"r²SCAN+rVV10": 2.31, "r²SCAN": 2.31, "PBEsol": 1.81, "LDA": 2.03, "HSE06": 3.22}, "lattice_constants_A": {"r²SCAN+rVV10": [3.106, 5.212], "r²SCAN": [3.113, 5.221], "PBEsol": [3.112, 5.225], "LDA": [3.084, 5.181]}, "what_explains_them_in_r²SCAN+rVV10": {"c_over_a": 1.678, "mean_u": 0.3719, "least_and_most_buckling_of_a_column_A": [0.6, 0.76], "volume_per_cation_site_A3": 21.78, "density_g_per_cm3": 5.832, "by_element": {"Ga": {"coordination": 3.9, "bond_A": 1.921, "bader_charge_e": 1.67, "born_charge_11_33_e": [2.6, 2.76], "shift_against_N_pm_per_MV_per_cm": 0.23, "shift_against_N_pm_per_percent_of_strain": 0.71}, "Mg": {"coordination": 4.0, "bond_A": 2.004, "bader_charge_e": 1.69, "born_charge_11_33_e": [1.84, 1.96], "shift_against_N_pm_per_MV_per_cm": 0.19, "shift_against_N_pm_per_percent_of_strain": 0.94}, "Si": {"coordination": 4.0, "bond_A": 1.769, "bader_charge_e": 3.15, "born_charge_11_33_e": [3.17, 3.21], "shift_against_N_pm_per_MV_per_cm": 0.12, "shift_against_N_pm_per_percent_of_strain": 0.55}, "N": {"coordination": 3.8, "bond_A": 1.906, "bader_charge_e": -1.8, "born_charge_11_33_e": [-2.59, -2.73]}}, "mean_stress_in_the_plane_GPa": -9.4, "effective_polar_frequency_11_33_per_cm": [587, 553], "ions'_part_of_the_permittivity_33": {"linear": 4.96, "between fields of ±1 MV/cm": 4.96}, "with_the_ions_clamped": {"e33_C_per_m2": -0.86, "C33_GPa": 500}, "ions'_part_of_e33_C_per_m2": {"linear": 1.43, "between strains of ±0.5%": 1.43}}}}, "changes": {"from": "GaN with Mg on 8.33% of the cation sites and Si on 8.33% of the cation sites, as a (0001) film at 0% biaxial strain", "the wurtzite phase's static permittivity along c": {"r²SCAN+rVV10": -0.23, "r²SCAN": -0.22, "PBEsol": -0.27, "LDA": -0.25, "methods_agree_on_the_sign": "yes"}, "the wurtzite phase's e33, in C/m²": {"r²SCAN+rVV10": -0.24, "r²SCAN": -0.24, "PBEsol": -0.24, "LDA": -0.23, "methods_agree_on_the_sign": "yes"}, "the wurtzite phase's d33 with its plane clamped, in pm/V": {"r²SCAN+rVV10": -0.79, "r²SCAN": -0.77, "PBEsol": -0.82, "LDA": -0.78, "methods_agree_on_the_sign": "yes"}, "the wurtzite phase's thickness coupling kt², in %": {"r²SCAN+rVV10": -1.0, "r²SCAN": -0.9, "PBEsol": -0.9, "LDA": -1.0, "methods_agree_on_the_sign": "yes"}, "the wurtzite phase's C33, in GPa": {"r²SCAN+rVV10": 44, "r²SCAN": 43, "PBEsol": 42, "LDA": 45, "methods_agree_on_the_sign": "yes"}}, "r²SCAN+rVV10_structure_of_the_wurtzite_phase": {"cell_A": [[9.318, 0.0, 0.0], [0.0, 10.76, 0.0], [0.0, 0.0, 10.425]], "fractional_positions": {"Ga": "0.9983 0.9991 0.9990; 0.1678 0.2497 0.9975; 0.0002 0.1675 0.2502; 0.1656 0.4152 0.2522; 0.0027 0.9996 0.5017; 0.1701 0.2491 0.5020; 0.9993 0.1677 0.7505; 0.1703 0.4181 0.7438; 0.0008 0.4987 0.9976; 0.1703 0.7496 0.9992; 0.9985 0.6652 0.2530; 0.1681 0.9168 0.2525; 0.0003 0.5006 0.5018; 0.1637 0.7510 0.5022; 0.0008 0.6677 0.7504; 0.1667 0.9164 0.7516; 0.3355 0.9982 0.9972; 0.5012 0.2519 0.9982; 0.3340 0.1659 0.2502; 0.4985 0.4173 0.2522; 0.4957 0.2494 0.5038; 0.3355 0.1641 0.7506; 0.3333 0.5016 0.0002; 0.4985 0.7476 0.9961; 0.5028 0.9180 0.2528; 0.5023 0.7502 0.4984; 0.4991 0.9146 0.7505; 0.8313 0.2519 0.9981; 0.6643 0.1676 0.2523; 0.6637 0.9999 0.5025; 0.8331 0.2484 0.4999; 0.6650 0.1682 0.7501; 0.8319 0.4175 0.7485; 0.6668 0.5000 0.9972; 0.8320 0.7512 0.9978; 0.8299 0.9189 0.2545; 0.6665 0.5007 0.4988; 0.8339 0.7520 0.5013; 0.6668 0.6668 0.7468; 0.8343 0.9170 0.7506", "Mg": "0.3332 0.0000 0.5024; 0.4977 0.4191 0.7469; 0.3337 0.6663 0.7462; 0.6669 0.0010 0.9978", "Si": "0.3348 0.6616 0.2522; 0.3311 0.4991 0.4970; 0.8345 0.4179 0.2510; 0.6683 0.6641 0.2529", "N": "0.9984 0.9987 0.1865; 0.1665 0.2519 0.1845; 0.0012 0.1690 0.4350; 0.1759 0.4235 0.4376; 0.0001 0.0024 0.6866; 0.1666 0.2499 0.6869; 0.9989 0.1680 0.9380; 0.1682 0.4175 0.9341; 0.9880 0.4938 0.1915; 0.1808 0.7397 0.1944; 0.9981 0.6646 0.4353; 0.1612 0.9116 0.4325; 0.9997 0.4995 0.6854; 0.1599 0.7529 0.6832; 0.0009 0.6656 0.9413; 0.1654 0.9158 0.9403; 0.3349 0.9972 0.1851; 0.5001 0.2543 0.1867; 0.3327 0.1735 0.4313; 0.4881 0.4253 0.4383; 0.3323 0.9983 0.6947; 0.4991 0.2454 0.6842; 0.3341 0.1671 0.9382; 0.4990 0.4202 0.9454; 0.3312 0.5101 0.1929; 0.5015 0.7300 0.1989; 0.3330 0.6529 0.4245; 0.5048 0.9112 0.4329; 0.3265 0.4993 0.6589; 0.5074 0.7508 0.6783; 0.3329 0.6647 0.9413; 0.4958 0.9102 0.9363; 0.6674 0.0019 0.1916; 0.8313 0.2663 0.1912; 0.6649 0.1698 0.4368; 0.8341 0.4166 0.4204; 0.6677 0.0004 0.6876; 0.8340 0.2520 0.6836; 0.6674 0.1749 0.9340; 0.8341 0.4190 0.9358; 0.6801 0.5058 0.1987; 0.8189 0.7433 0.1918; 0.6693 0.6649 0.4203; 0.8335 0.9179 0.4387; 0.6742 0.5034 0.6784; 0.8341 0.7498 0.6851; 0.6672 0.6655 0.9363; 0.8397 0.9125 0.9339"}}, "run_times": ["one phase's search with PET-MAD, and its r²SCAN+rVV10 relaxations in our DFT code, 2 runs (96 atoms): 76 to 156 s each on 8 vCPUs (AMD EPYC).", "one phase's r²SCAN+rVV10 relaxations in our DFT code as a clamped film, with starts and steps from PET-MAD (96 atoms): 223 s on 8 vCPUs (Intel Xeon).", "r²SCAN+rVV10 relaxations and responses to fields and strains, for 1 phase, in our DFT code (96 atoms): 6,063 s on 16 vCPUs (Intel Xeon).", "the phases relaxed again in r²SCAN, in our DFT code, with steps from PET-MAD (96 atoms): 56 s on 8 vCPUs (AMD EPYC).", "r²SCAN relaxations and responses to fields and strains, for 1 phase, in our DFT code (96 atoms): 4,763 s on 16 vCPUs (Intel Xeon 6975P-C).", "the phases relaxed again in PBEsol, in our DFT code, with steps from PET-MAD (96 atoms): 63 s on 8 vCPUs (Intel Xeon).", "PBEsol relaxations and responses to fields and strains, for 1 phase, in our DFT code (96 atoms): 2,539 s on 16 vCPUs (AMD EPYC).", "the phases relaxed again in LDA, in our DFT code, with steps from PET-MAD (96 atoms): 157 s on 8 vCPUs (Intel Xeon).", "LDA relaxations and responses to fields and strains, for 1 phase, in our DFT code (96 atoms): 4,125 s on 16 vCPUs (AMD EPYC).", "HSE06 single points in our DFT code, with a search for lower electronic states (96 atoms): 13 s on one H100."]}